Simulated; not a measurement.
{"formula": "Ge3N4", "space_group": "Fd-3m", "property": "the elastic constants, and the bulk, shear and Young's moduli, in HSE06+D3", "method": {"name": "small strains in HSE06, starting from the crystal as relaxed in HSE06+D3", "program": "dft", "run_in": "HSE06+D3", "as_run": ["The DFT code strained the relaxed crystal in HSE06+D3. Its stresses are corrected for a coarse k-mesh by runs of r²SCAN+rVV10."], "in_general": "The crystal is relaxed in HSE06, with D3 dispersion if its ground state is in HSE06+D3 or has layers, chains or molecules, and strained slightly along each independent direction, in its magnetic order. Each cell's atoms are relaxed on a coarse k-mesh, and r²SCAN's change of stress on a fine one corrects for that, except in magnetic, correlated or nearly gapless insulators. The moduli are Hill's means at 0 K. The DFT code relaxes the crystal and each strained cell's atoms, and gives the stresses. Our own scripts combine them and fit the constants."}, "notes": ["The DFT code strained the relaxed crystal in HSE06+D3. Its stresses are corrected for a coarse k-mesh by runs of r²SCAN+rVV10."], "values": {"bulk_modulus_in_HSE06+D3_in_GPa": 273, "shear_modulus_in_HSE06+D3_in_GPa": 192, "Young's_modulus_in_HSE06+D3_in_GPa": 467}, "structure": {"origin_choice": 2, "cell": {"a": 8.134}, "sites": [["Ge", "8a", 0.125, 0.125, 0.125], ["Ge", "16d", 0.5, 0.5, 0.5], ["N", "32e", 0.2579, 0.2579, 0.2579]], "relaxed_in": "HSE06+D3", "starting_structure": "a calculated one from the Materials Project"}, "notes_on_the_results": {"notes": ["Elastic constants in GPa (atoms relaxed under strains of about 1%): C₁₁ = 440, C₁₂ = 189, C₄₄ = 256.", "A polycrystal, by Hill's mean: bulk modulus 273 GPa, shear modulus 192 GPa, Young's modulus 467 GPa, Poisson's ratio 0.21.", "Held at the hybrid's lattice and not its own, and with its atoms relaxed, r²SCAN+rVV10 gives a bulk modulus of 282 GPa and a shear modulus of 192 GPa."]}, "run_times": {"this_calculation": ["r²SCAN+rVV10 relaxation in a fixed cell for the elastic constants (14 atoms, 5×5×5 k-mesh, 3 steps): 14 s on 4 vCPUs (AMD EPYC).", "r²SCAN+rVV10 relaxation in a fixed cell for the elastic constants, 2 runs (14 atoms, 5×5×5 k-mesh): 11 s (4 steps) and 12 s (5 steps) on 16 vCPUs (AMD EPYC).", "HSE06+D3 relaxation in a fixed cell for the elastic constants, 2 runs (14 atoms, 4×4×4 k-mesh): 56 s (3 steps) and 69 s (2 steps) on 16 vCPUs (AMD EPYC).", "r²SCAN+rVV10 single point for the elastic constants, 4 runs (14 atoms): from 15 s (4×4×4 k-mesh) to 17 s (5×5×5 k-mesh) on 4 vCPUs (AMD EPYC), summing to 63 s.", "Together these used 45 vCPU-minutes."]}}